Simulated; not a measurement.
{"formula": "MgHf2Co3", "space_group": "P4/mmm", "property": "magnetic ground state among collinear orders", "method": {"name": "r²SCAN", "program": "dft", "known_error": "On metals of V to Ni other than oxides and halides in our tests, it told rightly whether a magnet has a net moment or is an antiferromagnet in 82 of 96, made strong magnets' net moments 14% too large on average, and gave moments to 13 of 22 that have no magnetic order. Its competing phases and elements may have used any of our builds. Put on one zero, their energies agreed within 0.13 meV per atom in nine of ten, but about one magnetic run in fifty ended in another state."}, "notes": ["The moments are spins alone, and a site's is that within a sphere whose radius is about 0.4 of its atom's shortest bond.", "A label such as Co1 counts that element's sites, in the structure's order.", "The values with spin–orbit coupling rest on a further run, with no atom moved and the spins started along c. All the others leave it out.", "r²SCAN puts the magnetic metals Cr, Fe and Co too low in energy beside many of their compounds, so one that has been made can seem unstable, most of all where that element is among its competing phases.", "Plain r²SCAN's moments in the antiferromagnetic metals that we tested were about right where the measured ones are large, but 1 to 2 μB too high where those are about 2 μB or less. Plain r²SCAN also gives moments, small or large, to many metals that have no magnetic order."], "caution": "Some of these results are doubtful; see the notes after them.", "values": {"magnetic_order": "antiferromagnetic", "kind_of_order_is_decided_in_this_method": true, "net_moment_μB_per_formula_unit": 0.0, "site_moments_μB": {"Hf": [0.07, -0.07], "Co1": [1.42, -1.42], "Co2": [1.26, -1.26]}, "with_spin_orbit": {"sizes_of_spin_moments_μB": {"Co": {"from": 1.25, "to": 1.43}}}, "without_it_on_the_same_k_points": {"sizes_of_spin_moments_μB": {"Co": {"from": 1.25, "to": 1.43}}}, "list_of_orders": [{"order": "the ground state's order (spins opposed in all of the Co1–Co2 pairs at 3.04 Å, none of the Co1–Co1 pairs at 3.13 Å and all of the Co2–Co2 pairs at 3.30 Å)", "energy_meV_per_magnetic_atom": -27}, {"order": "spins opposed in half of the Co1–Co2 pairs at 3.04 Å, none of the Co1–Co1 pairs at 3.13 Å and all of the Co2–Co2 pairs at 3.30 Å", "energy_meV_per_magnetic_atom": -23}, {"order": "spins opposed in none of the Co1–Co2 pairs at 3.04 Å, none of the Co1–Co1 pairs at 3.13 Å and all of the Co2–Co2 pairs at 3.30 Å", "energy_meV_per_magnetic_atom": -21}, {"order": "parallel spins", "energy_meV_per_magnetic_atom": 0}]}, "structure": {"cell": {"a": 3.154, "c": 9.293}, "sites": [["Mg", "1a", 0, 0, 0], ["Hf", "2g", 0, 0, 0.3265], ["Co", "1d", 0.5, 0.5, 0.5], ["Co", "2h", 0.5, 0.5, 0.1739]], "relaxed_in": "r²SCAN", "starting_structure": "a calculated one from the Alexandria database"}, "ground_state": {"method": "r²SCAN", "program": "dft", "energy_above_hull_meV_per_atom": 52}, "notes_on_the_results": {"notes": ["By their coarse meshes of k-points, the list's energies can be several meV off.", "Spins are opposed in all of the Co1–Co2 pairs at 3.03 Å and in none of the Co1–Co1 pairs at 3.15 Å. The spins form alternating (001) layers, 3.0 to 3.2 Å apart.", "This is the lowest state found from 13 collinear starts. The list's distances and energies, per Co, are from rougher runs with fewer k-points, on the structure relaxed from parallel spins. With the two compared states relaxed and with the full k-points, this state lies 30 meV per Co below parallel spins. The list leaves out further states, from +27 up."]}}